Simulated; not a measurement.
{"formula": "PdSO4", "space_group": "P4_2/m", "property": "phonon spectrum", "method": {"name": "harmonic phonons by finite displacements in r²SCAN", "program": "The DFT code for the forces and phonopy 4.13 for the interpolation, with our own scripts for the force constants and sums", "known_error": "In our tests of r²SCAN on insulators without moments, the highest optical frequency at Γ, without any longitudinal shift, was typically 1.3% from the measured one (91 crystals) and the entropy at 298 K 1.2% (62), with nine in ten within about 6 and 4%, but one soft polar mode was 30% too low."}, "notes": ["The force constants are from frozen waves at 8 distinct wavevectors, on a superlattice that is at least 12 Å across.", "The LO–TO splitting is from Born charges and ε∞ found by perturbation theory with r²SCAN.", "The sums over the modes are given whether or not the crystal survives to each temperature, and leave out anharmonicity and thermal expansion.", "An instability between the calculated wavevectors could be missed, as could a weak one to a uniform strain.", "The Debye temperature is that of a Debye spectrum with the same mean frequency, and can lie far from the usual one, which rests on the sound waves.", "The dispersion's lines are in the reciprocal axes of the conventional cell, and run from Γ up to the wave that doubles the primitive cell. A point with * is interpolated, which is least sure for the lowest branches, and can make a real mode imaginary. At ζ = 0 the longitudinal modes have their shift for that direction.", "The remaining notes are on the crystal's structure and ground state.", "In our tests on compounds of Rh, Ir, Pd, Pt or Au with oxygen or a halogen, the gap in r²SCAN was typically 30 to 50% narrower than HSE06's, which may itself be too wide."], "values": {"has_imaginary_modes": false, "highest_frequency_cm-1": 1164, "optical_frequencies_at_gamma_cm-1": [85, 85, 119, 119, 186, 237, 237, 261, 261, 274, 316, 320, 321, 341, 341, 504, 542, 546, 546, 575, 597, 633, 633, 669, 669, 972, 977, 1029, 1044, 1044, 1064, 1064, 1148], "frequencies_at_zone_boundary_cm-1": {"Z": [24, 24, 74, 74, 109, 109, 115, 115, 233, 233, 289, 289, 305, 305, 324, 324, 331, 331, 519, 519, 548, 548, 595, 595, 639, 639, 665, 665, 974, 974, 1044, 1044, 1064, 1064, 1147, 1147], "X": [45, 88, 89, 96, 105, 118, 151, 171, 174, 234, 279, 283, 285, 291, 308, 314, 339, 351, 507, 507, 534, 551, 582, 598, 644, 651, 659, 684, 970, 973, 1038, 1042, 1053, 1077, 1103, 1159], "R": [46, 71, 79, 102, 108, 149, 162, 167, 188, 239, 240, 281, 282, 292, 300, 314, 353, 354, 489, 531, 533, 552, 571, 602, 639, 654, 662, 682, 971, 973, 1037, 1039, 1063, 1069, 1102, 1160], "M": [64, 126, 126, 132, 157, 157, 159, 161, 181, 181, 209, 263, 272, 303, 303, 330, 330, 380, 475, 520, 525, 553, 563, 606, 656, 656, 673, 673, 970, 971, 1046, 1047, 1047, 1051, 1151, 1151], "A": [94, 94, 118, 118, 143, 143, 159, 159, 185, 185, 247, 247, 303, 303, 328, 328, 330, 330, 495, 495, 540, 540, 590, 590, 656, 656, 674, 674, 970, 970, 1047, 1047, 1049, 1049, 1151, 1151]}, "dispersion_cm-1": {"(ζ, 0, 0)": {"ζ = 0": [0, 0, 0, 85, 85, 119, 121, 186, 237, 240, 261, 261, 274, 316, 320, 321, 341, 355, 504, 542, 546, 546, 575, 597, 633, 633, 669, 680, 972, 977, 1029, 1044, 1064, 1064, 1137, 1148], "ζ = 1/4*": [31, 43, 61, 90, 115, 124, 134, 160, 214, 236, 270, 275, 276, 308, 311, 317, 341, 354, 506, 524, 540, 549, 584, 587, 643, 649, 659, 682, 970, 975, 1030, 1048, 1057, 1071, 1114, 1163], "ζ = 1/2": [45, 88, 89, 96, 105, 118, 151, 171, 174, 234, 279, 283, 285, 291, 308, 314, 339, 351, 507, 507, 534, 551, 582, 598, 644, 651, 659, 684, 970, 973, 1038, 1042, 1053, 1077, 1103, 1159]}, "(ζ, ζ, 0)": {"ζ = 0": [0, 0, 0, 85, 85, 119, 121, 186, 237, 240, 261, 261, 274, 316, 320, 321, 341, 355, 504, 542, 546, 546, 575, 597, 633, 633, 669, 680, 972, 977, 1029, 1044, 1064, 1064, 1137, 1148], "ζ = 1/4": [57, 67, 85, 111, 132, 135, 136, 152, 210, 213, 251, 274, 291, 301, 308, 322, 325, 370, 508, 513, 534, 548, 578, 588, 655, 659, 664, 671, 970, 974, 1032, 1053, 1057, 1066, 1131, 1150], "ζ = 1/2": [64, 126, 126, 132, 157, 157, 159, 161, 181, 181, 209, 263, 272, 303, 303, 330, 330, 380, 475, 520, 525, 553, 563, 606, 656, 656, 673, 673, 970, 971, 1046, 1047, 1047, 1051, 1151, 1151]}, "(0, 0, ζ)": {"ζ = 0": [0, 0, 0, 85, 85, 119, 119, 186, 237, 237, 261, 261, 274, 316, 320, 341, 341, 347, 504, 542, 546, 548, 575, 607, 633, 633, 669, 669, 972, 977, 1044, 1044, 1064, 1064, 1147, 1148], "ζ = 1/4*": [15, 15, 59, 81, 81, 113, 113, 163, 234, 234, 274, 274, 287, 314, 323, 334, 334, 342, 508, 533, 547, 548, 583, 604, 636, 636, 667, 667, 973, 976, 1044, 1044, 1064, 1064, 1147, 1147], "ζ = 1/2": [24, 24, 74, 74, 109, 109, 115, 115, 233, 233, 289, 289, 305, 305, 324, 324, 331, 331, 519, 519, 548, 548, 595, 595, 639, 639, 665, 665, 974, 974, 1044, 1044, 1064, 1064, 1147, 1147]}}, "density_of_states": {"bin_width_cm-1": 100, "percent_of_modes": [9, 16, 13, 13, 1, 15, 11, 0, 0, 6, 11, 6]}, "mean_frequency_cm-1": 502, "mean_frequency_by_element_cm-1": {"Pd": 186, "S": 662, "O": 541}, "debye_temperature_of_the_mean_frequency_K": 963, "widest_gap_cm-1": 285, "branch_groups": [{"branches": 18, "range_cm-1": [0, 380], "kinetic_energy_percent": {"O": 57, "Pd": 32, "S": 12}}, {"branches": 4, "range_cm-1": [475, 553], "kinetic_energy_percent": {"O": 84, "S": 13}}, {"branches": 2, "range_cm-1": [563, 607], "kinetic_energy_percent": {"O": 94}}, {"branches": 4, "range_cm-1": [633, 684], "kinetic_energy_percent": {"O": 78, "S": 19}}, {"branches": 2, "range_cm-1": [969, 977], "kinetic_energy_percent": {"O": 100}}, {"branches": 4, "range_cm-1": [1029, 1077], "kinetic_energy_percent": {"O": 58, "S": 42}}, {"branches": 2, "range_cm-1": [1102, 1164], "kinetic_energy_percent": {"O": 58, "S": 42}}], "zero_point_energy_meV_per_atom": 93.4, "vibrational_free_energy_meV_per_atom": {"50 K": 93, "100 K": 92, "200 K": 83, "298 K": 69, "600 K": -6, "1000 K": -156}, "vibrational_entropy_J_per_K_mol_atoms": {"50 K": 1.6, "100 K": 4.8, "200 K": 11.2, "298 K": 16.8, "600 K": 30.0, "1000 K": 41.5}, "isochoric_heat_capacity_J_per_K_mol_atoms": {"50 K": 2.9, "100 K": 6.7, "200 K": 12.2, "298 K": 15.9, "600 K": 21.4, "1000 K": 23.5}, "isochoric_specific_heat_at_298_K_J_per_g_K": 0.471, "mean_on_site_force_constant_N_per_m": {"Pd": 331, "S": 1120, "O": 374}, "rms_displacement_along_one_axis_at_298_K_Å": {"Pd": 0.091, "S": 0.09, "O": 0.11}, "rms_displacement_along_one_axis_at_0_K_Å": {"Pd": 0.037, "S": 0.042, "O": 0.059}, "rms_displacement_by_axis_at_298_K_Å": {"Pd": {"c": 0.075, "perpendicular to c": 0.097}, "S": {"c": 0.07, "perpendicular to c": 0.099}, "O": {"c": 0.098, "perpendicular to c": 0.116}}}, "structure": {"cell": {"a": 4.302, "c": 8.877}, "sites": [["Pd", "2c", 0, 0.5, 0], ["S", "2e", 0, 0, 0.25], ["O", "8k", 0.1872, 0.217, 0.1569]], "relaxed_in": "r²SCAN", "starting_structure": "a calculated one from the Open Quantum Materials Database"}, "ground_state": {"method": "r²SCAN", "program": "dft", "energy_above_hull_meV_per_atom": 0, "magnetic_order": "none"}, "notes_on_the_results": {"notes": ["The optical frequencies at Γ are without the shift of the longitudinal modes, which takes none above the highest.", "The zone's boundary is listed only where a wave doubles the cell. The softest mode there has 41% of its kinetic energy on Pd, 40% on O and 20% on S, and moves the atoms mostly perpendicular to c."]}, "run_times": {"this_property": ["r²SCAN single point, 13 runs (12 atoms, 128 k-points): 9 to 32 s each on 4 vCPUs, summing to 5.2 min.", "r²SCAN single point, 57 runs: from 7 s (24 atoms, 64 k-points) to 33 s (48 atoms, 32 k-points) on 16 vCPUs (AMD EPYC), summing to 15 min.", "r²SCAN DFPT permittivity and Born charges with their ground state (12 atoms, 100 k-points, further k-points of its own for the field's response): 8 s on 16 vCPUs (AMD EPYC).", "phonopy, phonon spectrum and thermal properties from given force constants (12 atoms): 5 s on 4 vCPUs (Intel Xeon).", "phonopy, phonon density of states from given force constants (12 atoms): 2 s on 4 vCPUs (Intel Xeon).", "phonopy, phonon dispersion from given force constants (12 atoms): 1 s on 4 vCPUs (Intel Xeon).", "Together these used 4.4 vCPU-hours."]}}